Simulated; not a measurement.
{"formula": "CaFeGe2", "space_group": "P2_1/m", "property": "altermagnetism and spin splitting", "method": {"name": "r²SCAN", "program": "dft", "known_error": "Its classing of a given order agreed with a second analysis for all 137 antiferromagnets in our tests, so it is as sure as the calculated order and structure."}, "notes": ["These values belong to the calculated collinear order, which may well not be the real one, and another order would have others.", "In the calculated order, spins are opposed in all of the Fe–Fe pairs at 3.17 Å and in none at 3.99 Å. The real crystal's pattern can be another.", "The remaining notes are on the crystal's structure and ground state.", "r²SCAN puts the magnetic metals Cr, Fe and Co too low in energy beside many of their compounds, so one that has been made can seem unstable, most of all where that element is among its competing phases.", "A non-collinear magnetic order, of which none was calculated, may be lower.", "r²SCAN can give a metal moments that are too large, or that the real one lacks, and can choose the wrong order."], "values": {"is_altermagnet": false, "largest_spin_moment_within_a_sphere_μB": 2.36}, "structure": {"cell": {"a": 4.575, "b": 3.991, "c": 8.513, "beta": 100.76}, "sites": [["Ca", "2e", 0.0721, 0.25, 0.1969], ["Fe", "2e", 0.3808, 0.25, 0.6187], ["Ge", "2e", 0.4718, 0.25, 0.9082], ["Ge", "2e", 0.8306, 0.25, 0.5247]], "relaxed_in": "r²SCAN", "starting_structure": "a calculated one from the Alexandria database"}, "ground_state": {"method": "r²SCAN", "program": "dft", "energy_above_hull_meV_per_atom": 100, "magnetic_order": "antiferromagnetic"}, "notes_on_the_results": {"notes": ["It isn't an altermagnet, since a translation takes one spin's atoms to the other's, which makes the two spins' bands the same at every k-point. None of the orders that were searched is one."]}}